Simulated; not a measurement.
{"formula": "BaCu2SiSe3S", "space_group": "P1", "property": "band gap", "method": {"name": "HSE06, without phonons or spin–orbit coupling, but for the values that name the coupling", "program": "dft", "known_error": "In our tests on 80 compounds of Cu or Ag, HSE06 missed the measured gap by 0.35 eV on average, and was usually too narrow."}, "notes": ["Coordinates of k are in the reciprocal axes of the conventional cell."], "caution": "The crystal's structure or ground state is in some doubt; see the notes after the results.", "structure": {"cell": {"a": 6.351, "b": 6.191, "c": 6.464, "alpha": 78.85, "beta": 61.42, "gamma": 59.36}, "sites": [["Ba", "1a", 0, 0, 0], ["Cu", "1a", 0.4793, 0.2939, 0.5899], ["Cu", "1a", 0.3563, 0.7607, 0.3966], ["Si", "1a", -0.0136, 0.5081, 0.516], ["Se", "1a", 0.3698, 0.4806, 0.1876], ["Se", "1a", 0.5993, 0.852, 0.513], ["Se", "1a", 0.9336, 0.1719, 0.5038], ["S", "1a", 0.0267, 0.5196, 0.8213]], "relaxed_in": "r²SCAN+rVV10", "starting_structure": "a calculated one from the Open Quantum Materials Database"}, "values": {"band_gap_eV": 2.13, "gap_type": "direct", "valence_top_at": "zone-boundary point k = (0, 0.5, −0.5)", "conduction_bottom_at": "zone-boundary point k = (0, 0.5, −0.5)", "least_direct_gap_eV": 2.13, "band_gap_with_spin_orbit_eV": 2.12}, "ground_state": {"method": "r²SCAN+rVV10", "program": "dft", "energy_above_hull_meV_per_atom": 51, "band_gap_eV": 1.37, "magnetic_order": "none"}, "notes_on_the_results": {"notes": ["The gap with spin–orbit coupling is HSE06's, less the 0.01 eV that the coupling takes from the gap in r²SCAN on this structure.", "The remaining notes are on the crystal's structure and ground state.", "The crystal's relaxation moved far from the starting structure."]}, "run_times": {"this_property": ["HSE06 single point with band energies (8 atoms, 100 k-points, bands at 4 k-points): 53 s on 16 vCPUs (AMD EPYC).", "r²SCAN single point (8 atoms, 4×4×4 k-mesh): 20 s on 4 vCPUs (AMD EPYC).", "r²SCAN single point (8 atoms, 6×6×6 k-mesh): 16 s on 16 vCPUs (AMD EPYC).", "r²SCAN single point with band energies (8 atoms, 4×4×4 k-mesh, bands at 228 k-points): 23 s on 16 vCPUs (AMD EPYC).", "r²SCAN single point with band energies (8 atoms, 4×4×4 k-mesh, bands at 23 k-points): 22 s on 4 vCPUs (AMD EPYC).", "r²SCAN+SOC single point with band energies (8 atoms, 4×4×4 k-mesh, with a search for the band edges over many further k-points): 47 s on 16 vCPUs (AMD EPYC).", "Together these used 40 vCPU-minutes.", "Of these, the runs added for a study of the band edges with spin–orbit coupling (methods run: r²SCAN, r²SCAN+SOC) used 26 vCPU-minutes.", "A calculation may also rest on runs that weren't added for it."]}}